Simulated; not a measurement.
{"formula": "Au8Ga3", "space_group": "Cmmm", "property": "orbital make-up of the electronic states", "method": {"name": "r²SCAN, with Löwdin's projections of the states", "program": "our DFT code", "known_error": "In our tests on 61 crystals, our DFT code and VASP agreed within 0.05 eV on a centre and 1 point on a share nine times in ten, but another choice of orbitals often changes a share by 10 to 60% of itself, and typically moves a centre by 0.1 eV, or by 0.3 for an early metal's d and 0.7 for a metal's p."}, "notes": ["Our DFT code projects the states on free atoms' orbitals, made orthogonal by Löwdin's method, and our own script averages over energy, so counts and shares are approximate.", "A shell's centre is the mean energy of the middle 80% of its filled states, over all its element's atoms, and its marks are the means around their 10% and 90% points. Its count includes its share of the bonds, so a formally empty shell has one too.", "Energies are from the Fermi level, and states are counted down to −12 eV, or −17 for Ga 4s and Ga 4p. A shell may have gaps between its marks, so its centre is a mean and needn't be a level. Weight in a distant band can pull a mark far out, and the centre too.", "Densities of states are of both spins, and are converged to about 5%, except beside narrow peaks and in dips. Those at the Fermi level are averaged over about 0.1 eV, so beside a steep edge they take in its tail.", "The rest of the states lies in shells that aren't named, such as most elements' outer s, or in no orbital, as between the atoms. Most metals' empty p shells aren't projected on, so their neighbours' counts and shares take in part of that weight.", "These states are calculated without spin–orbit coupling, which would split Au 5d."], "caution": "The crystal's structure or ground state is in some doubt; see the notes after the results.", "values": {"filled_shells": {"Au 5d": {"electrons_per_atom": 9.7, "centre_eV": -4.68, "lower_mark_eV": -6.3, "upper_mark_eV": -3.1}, "Ga 4s": {"electrons_per_atom": 1.4, "centre_eV": -7.13, "lower_mark_eV": -9.7, "upper_mark_eV": -1.3}, "Ga 4p": {"electrons_per_atom": 2.4, "centre_eV": -4.28, "lower_mark_eV": -7.2, "upper_mark_eV": -0.6}}, "states_at_the_fermi_level_per_eV_per_atom": 0.31, "mean_states_per_eV_per_atom_in_ranges_from_the_fermi_level": {"−1.5 to 0 eV": 0.3, "−0.3 to 0 eV": 0.33, "0 to 0.3 eV": 0.31, "0 to 1.5 eV": 0.33}, "shares_at_the_fermi_level_percent": {"Ga 4p": 36, "Au 5d": 25, "Ga 4s": 10, "the rest": 29}, "states_at_the_fermi_level_per_eV_per_atom_of_its_element": {"Au 5d": 0.11, "Ga 4s": 0.11, "Ga 4p": 0.4}}, "structure": {"cell": {"a": 7.743, "b": 8.44, "c": 6.477}, "sites": [["Au", "8n", 0, 0.252, 0.2242], ["Au", "8o", 0.2666, 0, 0.2491], ["Ga", "2a", 0, 0, 0], ["Ga", "4f", 0.25, 0.25, 0.5]], "relaxed_in": "r²SCAN", "starting_structure": "a calculated one from the Alexandria database"}, "ground_state": {"method": "r²SCAN", "program": "our DFT code", "energy_above_hull_meV_per_atom": 73, "magnetic_order": "none"}, "notes_on_the_results": {"notes": ["Within 1.5 eV of the Fermi level the density of states, per eV and atom and averaged over about 0.1 eV, is highest (0.39) at +0.40 eV. Within 1.5 eV of the Fermi level it is lowest (0.26) at −1.15 eV.", "The remaining notes are on the crystal's structure and ground state.", "Another structure of this formula, one built by analogy with a form of Au₈Al₃, in space group R-3c, lies 41 meV per atom below the crystal."]}, "run_times": {"this_property": ["Our DFT code, r²SCAN single point with density of states (11 atoms, 6×6×6 k-mesh, 1,440-point k-mesh for the density of states): 61 s on 16 vCPUs (Intel Xeon)."]}}